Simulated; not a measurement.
{"formula": "NaV2O5", "space_group": "Pmmn", "property": "the electronic and static permittivities, Born charges and optical vibrations at Γ", "method": {"name": "the dielectric response, starting from the crystal as relaxed in revPBE", "program": "our DFT code", "run_in": "revPBE", "as_run": ["Our DFT code calculated the response to a field and the vibrations at Γ by perturbation theory in revPBE, for the relaxed crystal, in its magnetic order and averaged over that order's domains."], "by_quantity": ["birefringence: revPBE, of the electrons alone, at long wavelengths; in size", "refractive index: revPBE, of the electrons alone, at long wavelengths"], "in_general": "Perturbation theory gives the electronic permittivity and, except in most magnets, the Born charges. Where it can't take the ground state's functional, another stands in. Harmonic vibrations give the ions' part. Against measurements, r²SCAN's electronic permittivity was typically 5% off (HSE06's 2%), at worst 31% high or 66% low, and the top frequency 3%. Across 120 crystals, r²SCAN's static permittivity was typically 4% off below 20, and 21% above. Our DFT code gives the electrons' response and force constants. A repeat uses VASP. Our own scripts take slopes where runs give only forces or Berry phases, impose symmetry and sum rules, find the modes, and apply Gonze and Lee's formulas.", "caveats": ["In our tests r²SCAN's ε∞ was 7% above measurement in GaAs, but 29% in Cu₂O, whose band edge has d states."]}, "notes": ["Our DFT code calculated the response to a field and the vibrations at Γ by perturbation theory in revPBE, for the relaxed crystal, in its magnetic order and averaged over that order's domains."], "caution": "Some of these results are doubtful; see the notes after them.", "values": {"electronic_permittivity": 6.36, "static_permittivity": 11.4, "refractive_index": 2.523, "birefringence": 1.378, "lowest_optical_vibration_at_Γ_in_cm⁻¹": 70, "highest_vibration_at_Γ_without_the_longitudinal_shift_in_cm⁻¹": 987, "highest_vibration_at_Γ_with_the_longitudinal_shift_in_cm⁻¹": 1024}, "structure": {"origin_choice": 2, "cell": {"a": 3.62, "b": 11.454, "c": 5.311}, "sites": [["Na", "2a", 0.25, 0.25, 0.1197], ["V", "4e", 0.25, 0.6012, 0.4098], ["O", "2b", 0.25, 0.75, 0.5393], ["O", "4e", 0.25, 0.0718, 0.4789], ["O", "4e", 0.25, 0.6213, 0.1077]], "relaxed_in": "revPBE", "starting_structure": "a measured one from the Crystallography Open Database"}, "notes_on_the_results": {"notes": ["Electronic permittivity ε∞, with the ions held: 6.36 along a, 9.71 along b and 3.02 along c, with a mean of 6.36. Well below the gap and above the vibrations, the mean gives a refractive index of 2.523, and the birefringence is 1.378. In revPBE, whose gaps are usually too narrow, the least direct gap is only 0.76 eV, so the index and the figures that follow from it may be too large. In our tests r²SCAN's ε∞ was 7% above measurement in GaAs, but 29% in Cu₂O, whose band edge has d states.", "Born charges in e, as means over directions: Na +1.13 (principal values +0.77, +1.09 and +1.53), V +3.18 (principal values +1.90, +3.39 and +4.27), O1 −0.35 (principal values −0.98, −0.85 and +0.79), O2 −2.53 (principal values −3.78, −3.42 and −0.39), O3 −1.05 (principal values −2.07, −0.61 and −0.45).", "Static permittivity, with the ions free and the cell held: 12.2 along a, 15.4 along b and 6.73 along c, with a mean of 11.4. Of the 5.08 that the ions add to the mean, 1.36 comes from the vibration at 524 cm⁻¹ (kinetic energy 74% O and 26% V), 1.00 from that at 459 cm⁻¹ (72% O and 28% V) and 1.00 from that at 137 cm⁻¹ (85% Na). The lowest vibration that adds 0.1 or more is at 97 cm⁻¹ (87% Na), and adds 0.57. The polar vibrations' mean frequency, weighted by what each adds and taken over inverse squares, is 180 cm⁻¹.", "Optical vibrations at Γ, without the longitudinal shift, run from 70 to 987 cm⁻¹, and number 45. The lowest one's kinetic energy is 52% O and 48% V, and the highest one's 74% O and 26% V. With the field that a long polar wave brings, the highest frequency in any direction is 1024 cm⁻¹."], "on_the_method": {"caveats": ["In revPBE, whose gaps are usually too narrow, the least direct gap is only 0.76 eV, so the index and the figures that follow from it may be too large."]}}, "run_times": {"this_calculation": ["Our DFT code, revPBE DFPT Γ-point phonons, permittivity and Born charges with their ground state (32 atoms, 100 k-points, 400-point k-mesh for the field's response in a reduced basis, spin-polarised): 2.2 h on 32 vCPUs (Intel Xeon)."]}}